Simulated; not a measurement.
{"property": "core-level binding energies and their shifts (XPS)", "surface": "α-cristobalite SiO₂(101) with 4.9 single silanols per nm²", "species": "What this step leaves on the surface.", "step": "Co-reactant's ligand exchange, on α-cristobalite SiO₂(101) with 4.9 single silanols per nm²: first Hf(MeCp)₂Me(OMe) binds at O–H and loses Me as CH₄; and in this step H₂O replaces the grafted group's OMe with OH, releasing MeOH, helped by one H₂O from the gas, which passes the proton on", "equation": "O–Hf(MeCp)₂(OMe)* + H₂O + H₂O → O–Hf(MeCp)₂(OH)* + MeOH + H₂O", "notation": "A star marks what is bound to the surface. The atoms before a grafted atom count the surface's hydrogens that its ligands have taken, and it may be bonded to more. MeCp is methylcyclopentadienyl, Me is methyl and OMe is methoxo. Energies from the gas include the helping molecule's own adsorption.", "molecules": ["Hf(MeCp)₂Me(OMe), methoxo(methyl)bis(methylcyclopentadienyl)hafnium", "H₂O, water", "MeOH, methanol"], "structure_from": "r²SCAN+rVV10 in our DFT code relaxed it, after a search with a learned potential. In that functional the step's energy is -0.07 eV, where a negative one is downhill. That doesn't show that the step occurs, and the product may have lower forms.", "series": ["Core levels after a step on α-cristobalite SiO₂(101) with 4.9 single silanols per nm²: first M(MeCp)₂Me(OMe) binds at O–H and loses Me as CH₄; and in this step H₂O replaces the grafted group's OMe with OH, releasing MeOH, helped by one H₂O from the gas, which passes the proton on, changing the central atom M"], "slab": "The slab was cut from the bulk crystal, with two sheets of tetrahedra. Its lowest layers are held at the bulk's places, and their cut bonds are capped with H. Its top was annealed with the learned potential PET-MAD-S 1.6, and r²SCAN+rVV10 then chose among several forms. Here its cell has 65 O, 32 Si, 30 H, Hf and 12 C in all, on 1.63 nm², which makes 0.61 of the added species per nm².", "definition": "A binding energy is the energy that takes one electron out of that atom's core shell, with the other electrons relaxed and the nuclei held, as in the main line of an X-ray photoelectron spectrum (XPS). It counts from the clean face's vacuum level, with the substrate's own lines held where they are on the clean face, as spectra are aligned in practice. A measured spectrum counts from the sample's Fermi level, and so lies several eV lower, so it's the distances between the lines here, the substrate's included, that compare with one. A shift is this line less the other, so that a positive one is a higher binding energy. Its initial-state part is the change in the depth of the shell's Kohn–Sham level without a hole, and its final-state part is the rest, which is negative where the hole is better screened. Satellites, multiplets and vibrations are left out.", "method": "Plane-wave PAW DFT in VASP 6.6.1, in r²SCAN, HSE06 and PBEsol, all on that one structure, with a cutoff of 450 eV, real-space projectors, Gaussian smearing of 0.05 eV, the Γ point, and the Coulomb kernel cut off across the vacuum. The PAW files are O, Si_GW, H, Hf_sv_GW and C. Each energy is the difference of two self-consistent total energies, with and without the hole (ΔSCF). The hole is spherical and has no spin, and the rest of the core is frozen. The runs have no spin. The electron leaves the slab. Our own classical correction turns the thin slab, with a hole in every cell, into a thick solid with one hole. It treats the hole as a charge in a layered dielectric (after Komsa and Pasquarello, Phys. Rev. Lett. 110, 095505, 2013), whose permittivity is the slab's own answer to a field in r²SCAN. With a hole the bands' fillings are held, with few or no empty bands, so VASP's warnings of too few bands and of their order are expected. The energy is minimised until a step gains under 3 meV, or for at most 16 steps (twice, if those still gain over 30), in PBEsol from the ground state's orbitals, and then in each other functional from the last one's. That aims at the state which grows out of the ground state, though where the hole pulls an empty level down, electrons can drift into it. Charges are Bader's, from critic2, and count the hole's own. They're only a rough guide to a shift, since a hole makes its atom's basin swell, and the border between two atoms of one element moves easily. So a species' gain of Bader electrons overstates what the hole draws from the slab, most of all where its atom is bonded to the surface. A bond here is a distance within about 0.4 Å of the sum of two covalent radii.", "scale": "The calculation gives only differences, so each functional is made to match one measured line of each element, which no shift depends on: Hf 4f7/2 at 14.2 eV from the Fermi level in hafnium (as given by the X-Ray Data Booklet), with HSE06 made to match r²SCAN on HfCl4 gas instead; O 1s at 539.9 eV in H2O gas (as given by Ozaki et al., 2016); C 1s at 290.84 eV in CH4 gas (as given by Wang and Chong, 2025); Si 2p3/2 at 107.1 eV in SiH4 gas (our estimate from the 107.3 eV that Ozaki et al., 2016 give for Si 2p, which we take for the doublet's centre). ", "known_errors": "Our lab check was on OH, water and small molecules on oxides, half of them on TiO₂. r²SCAN missed 14 measured shifts between two lines of one element in one sample by 0.30 eV on average, or 11% of their mean size (HSE06 by 0.31 eV and PBEsol by 0.29 eV), and by 1.1 at most, and had the right sign in 14 of the 14 of 0.2 eV or more. It missed 4 distances between lines of unlike elements by 0.34 eV on average, or 0.16% (HSE06 by 0.26 eV and PBEsol by 0.53 eV), and by 0.5 at most. That met our own marks. It had no case like this one, with such a species on this sort of substrate, so these values' errors may be larger. A transition metal's own line in a compound is less sure: r²SCAN missed 6 measured shifts of Ti, Cr, Fe and Co between gases by 0.45 eV on average, or 18% (HSE06 by 0.30 eV). The scale of Hf is set in a metallic crystal, and carries over to other materials less well. On such scales r²SCAN's binding energies of gases were off from measurements by -0.1 to +0.1 eV for Sn, -1.2 to -0.3 eV for Ti, -1.1 to -0.3 eV for Cr, +0.3 to +0.4 eV for Fe and +0.2 to +0.9 eV for Co (at most 0.3%), and no other element was tested. A distance between such a line and another element's has that error too, and shifts between like compounds should be surer. On the molecules by which we chose the PAW files, r²SCAN's shifts differed on average from those of all-electron PySCF, whose whole core relaxes, by 0.04 eV for Hf (2%; 3 molecules; 0.25 eV in the final-state part alone), 0.03 eV for O (2%; 8 molecules; 0.05 eV in the final-state part alone), 0.05 eV for C (1%; 10 molecules; 0.03 eV in the final-state part alone) and 0.18 eV for Si (7%; 6 molecules; 0.11 eV in the final-state part alone). In tests on a few insulators and semiconductors, a line moved by 0.03 eV on average and 0.16 at most with the holes twice as far apart, at the same coverage (21 holes, in PBEsol); by 0.03 eV on average and 0.10 at most with a thicker slab (9 holes, in PBEsol); by 0.01 eV on average and 0.08 at most with a finer k-mesh (15 holes, in PBEsol); by 0.03 eV on average and 0.13 at most with a cutoff of 600 eV and exact projectors (9 holes, in r²SCAN). Between our thin slabs of one compound, the distance of the substrate's own lines from each other varies by up to about 0.4 eV (0.7 in SrTiO₃). No shift of a surface species from a free molecule was checked against measurements, and such a one also has the error of the face's vacuum level. The lines are for this coverage, and include the field of the species in the other cells. In three PBEsol tests outside metals, a quarter of the coverage moved a line by 0.14 to 0.37 eV, or 14 to 27% of the species' change to the vacuum level. A line also depends on its structure: bonds 0.02 Å shorter moved one molecule's Hf 4f by 0.22 eV.", "substrate": {"about": "Its own lines are of a hole on one atom near the clean slab's middle, which is only 4 Å under its outermost atoms, moved by their initial-state shifts to the mean of that element's atoms there.", "binding_energy_eV": {"Si 2p3/2": {"r²SCAN": 108.64, "HSE06": 108.69, "PBEsol": 108.4}, "O 1s": {"r²SCAN": 537.97, "HSE06": 537.95, "PBEsol": 537.94}}, "electronic_permittivity_in_the_slab's_middle_in_r²SCAN": 2.2, "change_of_the_vacuum_level_from_the_clean_face's_in_r²SCAN_eV": -0.95}, "lines": [{"line": "Hf 4f7/2", "atom": "Hf1", "which_is": "Hf in C12H15HfO, bonded to O and 10 C, and to O of the surface", "atoms_like_it_with_itself": 1, "bond_lengths_ang": {"O": [2.04], "C": "2.49 to 2.57", "surface O": [1.98]}, "height_over_the_clean_face's_outermost_heavy_atom_ang": 2.0, "binding_energy_eV": {"r²SCAN": 21.95, "HSE06": 21.84, "PBEsol": 21.67}, "shifts": [{"from": "free Hf(MeCp)2Me(OMe)'s Hf bonded to O and 11 C", "eV": {"r²SCAN": 1.11, "HSE06": 1.15, "PBEsol": 1.05}, "initial-state_part_in_r²SCAN_eV": 1.61, "final-state_part_in_r²SCAN_eV": -0.5}], "in_r²SCAN": {"bader_charge_without_and_with_the_hole_e": [2.33, 2.28], "species'_gain_of_bader_electrons_with_the_hole": 0.19, "correction_for_the_hole's_images_already_included_eV": 2.28}}, {"line": "O 1s", "atom": "O2", "which_is": "O in C12H15HfO, bonded to H and Hf", "atoms_like_it_with_itself": 1, "bond_lengths_ang": {"H": [0.96], "Hf": [2.04]}, "hydrogen_bonds": ["accepted from O, 1.89 Å from the H", "accepted from O, 1.74 Å from the H"], "height_over_the_clean_face's_outermost_heavy_atom_ang": 1.4, "binding_energy_eV": {"r²SCAN": 537.47, "HSE06": 537.42, "PBEsol": 537.53}, "shifts": [{"from": "the substrate's own line", "eV": {"r²SCAN": -0.5, "HSE06": -0.54, "PBEsol": -0.41}, "initial-state_part_in_r²SCAN_eV": -0.09, "final-state_part_in_r²SCAN_eV": -0.41}, {"from": "free H2O's O bonded to 2 H", "eV": {"r²SCAN": -2.43, "HSE06": -2.48, "PBEsol": -2.37}, "initial-state_part_in_r²SCAN_eV": 0.5, "final-state_part_in_r²SCAN_eV": -2.93}], "in_r²SCAN": {"bader_charge_without_and_with_the_hole_e": [-1.28, null], "species'_gain_of_bader_electrons_with_the_hole": 0.13, "correction_for_the_hole's_images_already_included_eV": 2.23}}, {"line": "C 1s", "atom": "C3", "which_is": "C in C12H15HfO, bonded to H, 2 C and Hf", "atoms_like_it_with_itself": 8, "bond_lengths_ang": {"H": [1.08], "C": [1.41, 1.42], "Hf": [2.51]}, "height_over_the_clean_face's_outermost_heavy_atom_ang": 3.6, "binding_energy_eV": {"r²SCAN": 290.23, "HSE06": 290.32, "PBEsol": 290.28}, "shifts": [{"from": "free Hf(MeCp)2Me(OMe)'s C bonded to H, 2 C and Hf (the mean of 8 such atoms, at 289.80 eV in r²SCAN, which lie from 289.61 to 289.94)", "eV": {"r²SCAN": 0.42, "HSE06": 0.44, "PBEsol": 0.38}, "initial-state_part_in_r²SCAN_eV": 0.95, "final-state_part_in_r²SCAN_eV": -0.53}], "in_r²SCAN": {"bader_charge_without_and_with_the_hole_e": [-0.21, -1.29], "species'_gain_of_bader_electrons_with_the_hole": 0.1, "range_of_the_like_atoms'_initial-state_shifts_from_this_one_eV": [-0.2, 0.22], "correction_for_the_hole's_images_already_included_eV": 2.32}}, {"line": "C 1s", "atom": "C4", "which_is": "C in C12H15HfO, bonded to 3 C and Hf", "atoms_like_it_with_itself": 2, "bond_lengths_ang": {"C": [1.41, 1.42, 1.49], "Hf": [2.57]}, "height_over_the_clean_face's_outermost_heavy_atom_ang": 2.5, "binding_energy_eV": {"r²SCAN": 290.51, "HSE06": 290.61, "PBEsol": 290.59}, "shifts": [{"from": "free Hf(MeCp)2Me(OMe)'s C bonded to 3 C and Hf", "eV": {"r²SCAN": 0.51, "HSE06": 0.52, "PBEsol": 0.47}, "initial-state_part_in_r²SCAN_eV": 1.02, "final-state_part_in_r²SCAN_eV": -0.51}], "in_r²SCAN": {"bader_charge_without_and_with_the_hole_e": [-0.17, -1.27], "species'_gain_of_bader_electrons_with_the_hole": 0.09, "range_of_the_like_atoms'_initial-state_shifts_from_this_one_eV": [0.0, 0.16], "correction_for_the_hole's_images_already_included_eV": 2.29}}, {"line": "C 1s", "atom": "C5", "which_is": "C in C12H15HfO, bonded to 3 H and C", "atoms_like_it_with_itself": 2, "bond_lengths_ang": {"H": [1.09, 1.09, 1.09], "C": [1.49]}, "height_over_the_clean_face's_outermost_heavy_atom_ang": 2.7, "binding_energy_eV": {"r²SCAN": 290.7, "HSE06": 290.73, "PBEsol": 290.65}, "shifts": [{"from": "free Hf(MeCp)2Me(OMe)'s C bonded to 3 H and C", "eV": {"r²SCAN": 0.2, "HSE06": 0.23, "PBEsol": 0.16}, "initial-state_part_in_r²SCAN_eV": 0.71, "final-state_part_in_r²SCAN_eV": -0.51}], "in_r²SCAN": {"bader_charge_without_and_with_the_hole_e": [0.07, -1.12], "species'_gain_of_bader_electrons_with_the_hole": 0.07, "range_of_the_like_atoms'_initial-state_shifts_from_this_one_eV": [0.0, 0.35], "correction_for_the_hole's_images_already_included_eV": 2.31}}, {"line": "O 1s", "atom": "O6", "which_is": "surface O bonded to Si, and to Hf of the species", "atoms_like_it_with_itself": 1, "bond_lengths_ang": {"Si": [1.6], "species Hf": [1.98]}, "height_over_the_clean_face's_outermost_heavy_atom_ang": 0.1, "binding_energy_eV": {"r²SCAN": 536.46, "HSE06": 536.42, "PBEsol": 536.55}, "shifts": [{"from": "the substrate's own line", "eV": {"r²SCAN": -1.51, "HSE06": -1.53, "PBEsol": -1.39}, "initial-state_part_in_r²SCAN_eV": -0.76, "final-state_part_in_r²SCAN_eV": -0.75}], "in_r²SCAN": {"bader_charge_without_and_with_the_hole_e": [-1.46, -0.84], "correction_for_the_hole's_images_already_included_eV": 2.17}}], "agreement_of_the_functionals": {"shifts_whose_sign_they_agree_on": 7, "shifts_whose_sign_they_disagree_on": 0, "their_mean_span": "0.09 eV, or 10% of the shifts' mean size"}, "clean_face's_top_atoms'_binding_energies_in_r²SCAN_eV": ["O bonded to H and Si, 0.3 Å deep: 538.52", "O bonded to 2 Si, 1.3 Å deep: 538.13", "O bonded to 2 Si, 1.9 Å deep: 538.04", "O bonded to 2 Si, 2.9 Å deep: 537.98"], "structure": {"about": "In Å, with z along the outward normal. The atoms with lines are numbered, and the rest of the species and the slab's nearest atoms follow.", "cell_ang": [[12.857, 0.0, 0.0], [-2.052, 12.692, 0.0], [0.0, 0.0, 24.0]], "atoms": ["Hf1 0.00 0.00 0.00", "O2 -1.88 0.61 -0.52", "C3 0.68 1.79 1.62", "C4 0.04 2.50 0.58", "C5 -1.19 3.33 0.71", "O6 0.56 -0.58 -1.81", "C 0.81 2.32 -0.59", "C 1.95 1.55 -0.26", "C 1.87 1.22 1.11", "H 0.34 1.73 2.65", "H -1.63 3.54 -0.27", "H -0.94 4.29 1.17", "H -1.95 2.85 1.33", "H 0.57 2.71 -1.57", "H 2.72 1.23 -0.95", "H 2.61 0.65 1.66", "C -0.65 -1.22 2.11", "C -1.48 -1.79 1.11", "C -2.97 -1.78 1.09", "C -0.63 -2.44 0.18", "C 0.71 -2.30 0.62", "C 0.70 -1.55 1.81", "H -0.99 -0.65 2.96", "H -3.37 -0.90 1.61", "H -3.35 -2.65 1.62", "H -3.36 -1.82 0.08", "H -0.94 -2.93 -0.73", "H 1.58 -2.67 0.10", "H 1.56 -1.29 2.40", "H -2.64 0.22 -0.07", "Si 0.78 -0.02 -3.29", "H -2.70 1.84 -1.43", "H -2.47 -0.55 -1.89", "O -3.13 -1.17 -2.23", "O 2.06 0.98 -3.29", "H 1.74 -4.17 -1.92", "O -3.32 2.46 -1.89", "O -0.54 0.83 -3.71", "O 0.98 -1.18 -4.40", "O 0.84 -4.34 -2.21", "O 0.82 4.25 -3.98", "O -1.68 4.09 -3.26", "O -2.24 -3.11 -3.82", "Si 3.12 1.73 -4.25", "Si -2.97 3.10 -3.33", "O 2.58 5.34 -2.29", "Si 2.37 4.65 -3.76", "O 4.13 -3.98 -1.94", "O 4.58 1.11 -3.98", "O 3.24 3.30 -3.88"]}, "run_times": ["the ground state of a slab in VASP, in PBEsol and then r²SCAN and then HSE06, with its answer to a field (140 atoms): 1,793 s on 16 vCPUs (Intel Xeon).", "a core hole of a slab in VASP, in PBEsol and then r²SCAN and then HSE06, 6 runs (140 atoms): 754 to 1,851 s each on 16 vCPUs (AMD EPYC, Intel Xeon)."]}